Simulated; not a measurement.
{"formula": "CuFe2O4", "space_group": "Imma", "property": "relaxed structure and ground state", "method": {"name": "BLYP", "program": "dft", "in_general": "The crystal is relaxed with density functional theory in a plane-wave PAW code, using BLYP, a GGA functional, with spin. DFT starts from a learned potential's guess (PET-MAD or PET-OMat) where that lies near the starting structure, and from the starting structure too where the guess goes far. A few collinear magnetic orders are tried wherever a moment survives, and the relaxation keeps the starting symmetry unless such an order lowers it. All this is at 0 K, for perfectly ordered crystals, without zero-point energy, spin–orbit coupling, a Hubbard U or long-range dispersion forces.", "caveats": ["The ground state's runs didn't search the filling of the open d or f shell, so a state of lower energy, perhaps with a gap, may have been missed.", "CuFe₂O₄ is a mostly inverse spinel, cubic when quenched and tetragonal when cooled slowly, with Cu and Fe mixed on the octahedral sites. This is an ordered model of the wholly inverse one, in Imma."]}, "structure": {"cell": {"a": 5.805, "b": 5.828, "c": 9.165}, "sites": [["Cu", "4a", 0, 0, 0], ["Fe", "4c", 0.25, 0.25, 0.25], ["Fe", "4e", 0, 0.25, 0.6124], ["O", "8h", 0, 0.0142, 0.271], ["O", "8i", 0.2337, 0.25, 0.0117]], "relaxed_in": "BLYP", "starting_structure": "a guess, made by putting its elements into the structure of NiFe2O4 from the Materials Project", "before_relaxation": {"space_group": "Imma", "cell": {"a": 5.936, "b": 5.939, "c": 8.341}, "sites": [["Cu", "4a", 0, 0, 0], ["Fe", "4c", 0.25, 0.25, 0.25], ["Fe", "4e", 0, 0.25, 0.6225], ["O", "8h", 0, 0.0135, 0.2477], ["O", "8i", 0.2404, 0.25, 0.0084]]}}, "values": {"volume_Å3_per_atom": 11.07, "density_g_per_cm3": 5.12, "formation_energy_eV_per_atom": -1.17, "band_gap_eV": 0.0, "magnetic_order": "ferrimagnetic", "net_spin_moment_μB_per_formula_unit": 0.93, "largest_atomic_spin_moment_μB": 3.47}, "notes_on_the_results": {"notes": ["Relaxed CuFe₂O₄: space group Imma, 14 atoms in the primitive cell, 11.07 Å³ per atom, 5.12 g/cm³", "Neighbours: Cu has 6 O (4 at 1.99 and 2 at 2.49 Å) [CuO₆ octahedron, uneven bonds, angles 86 to 94°]. Fe1 has 6 O (4 at 2.01 and 2 at 2.19 Å) [FeO₆ octahedron, angles 86 to 94°]. Fe2 has 4 O (2 at 1.87 and 2 at 1.92 Å) [FeO₄ tetrahedron]. O1 has 3 Fe (1 at 1.87 and 2 at 2.01 Å) and 1 Cu at 2.49 Å. O2 has 2 Fe at 1.92 and 2.19 Å and 2 Cu at 1.99 Å. The shortest Fe–Fe distance is 2.90 Å, Cu–Cu 2.91 Å and Cu–Fe 3.08 Å.", "Formation energy: −1.170 eV per atom, from fcc Cu (space group Fm-3m), ferromagnetic bcc Fe (space group Im-3m) and O₂ molecules.", "Magnetism: ferrimagnetic, with a net moment of 0.93 μB per formula unit (μ₀M = 0.140 T). Spins are parallel out to 2.90 Å, and opposed in all of the Fe1–Fe2 pairs at 3.49 Å and in none of the Fe2–Fe2 pairs at 3.57 Å. The moments within atomic spheres, whose radii are about 0.4 of each atom's shortest bond and so grow with it, are Cu 0.46, Fe1 3.47, Fe2 −3.16, O1 0.06, O2 0.08 μB.", "This is the lowest state found from 39 collinear starts. On one structure close to the final one, rougher runs with fewer k-points give the states these energies in meV per Fe, by the share of pairs that are opposed: this order (none of Fe1–Fe1 at 2.90 Å, all of Fe1–Fe2 at 3.49 Å and none of Fe2–Fe2 at 3.57 Å), −366; none of Fe1–Fe1 at 2.90 Å, all of Fe1–Fe2 at 3.49 Å and all of Fe2–Fe2 at 3.57 Å, −232; all of Fe1–Fe1 at 2.90 Å, half of Fe1–Fe2 at 3.49 Å and none of Fe2–Fe2 at 3.57 Å, −209; parallel on Fe1 and Fe2 with Cu opposed, 0. With each relaxed and with the full k-points, this state lies 163 meV per Fe below the state whose large Fe spins are parallel. The list leaves out further states, from −121 up.", "Band gap (BLYP): none, as the valence and conduction bands overlap, by at least 0.28 eV. The density of states at the Fermi level, averaged over about 0.1 eV, is 0.19 per eV per atom. Its spin polarisation is 20%, in favour of the minority spin. It isn't a half-metal: the minority spin has a gap of 0.11 eV, but the Fermi level lies 0.10 eV above it."]}, "run_times": {"this_calculation": ["The learned potential PET-OMat, first guess at the structure, which DFT may not use (14 atoms): 7 s on 4 vCPUs (AMD EPYC).", "BLYP single point, 18 runs (spin-polarised): from 12 s (14 atoms, 5×5×5 k-mesh, light settings) to 1.7 min (28 atoms, 64 k-points, light settings) on 4 vCPUs, summing to 9.5 min.", "BLYP relaxation, 6 runs (14 atoms, spin-polarised): from 11 s (300 k-points, 7 steps) to 59 s (245 k-points, 13 steps) on 16 vCPUs, summing to 2.3 min.", "BLYP single point, 24 runs: from 7 s to 2.0 min (both of those: 14 atoms, 5×5×5 k-mesh, spin-polarised, light settings) on 4 vCPUs, summing to 11 min.", "BLYP single point, 6 runs (14 atoms, spin-polarised): from 8 s to 17 s (both of those: 576 k-points) on 16 vCPUs, summing to 69 s.", "BLYP relaxation (14 atoms, 245 k-points, spin-polarised, 10 steps): 2.4 min on 16 vCPUs (Intel Xeon).", "BLYP single point with band energies, 6 runs (14 atoms, 576 k-points, spin-polarised): from 10 s (bands at 37 k-points) to 42 s (bands at 406 k-points) on 16 vCPUs, summing to 2.4 min.", "Together these used 3.6 vCPU-hours."]}}